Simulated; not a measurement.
{"formula": "Ni3In", "space_group": "Pm-3m", "property": "magnetocrystalline anisotropy and orbital moments", "method": {"name": "r²SCAN with spin–orbit coupling, by second variation with a local stand-in for r²SCAN's exchange–correlation kernel in the spins' response", "program": "dft", "known_error": "We haven't tested its orbital moments against measurements."}, "notes": ["Orbital moments are means over a site's atoms, within atomic spheres, in second variation, and positive where parallel to the atom's spin.", "The finest k-mesh has 686 points, with 41 empty bands and a smearing of 0.1 eV.", "The remaining notes are on the crystal's structure and ground state.", "A real form can lie above another if it is made at high pressure or temperature. DFT can also misrank two forms, as r²SCAN puts rutile above anatase, and hcp Co above bcc.", "r²SCAN can give a metal moments that are too large, or that the real one lacks, and can choose the wrong order."], "caution": "The crystal's structure or ground state is in some doubt; see the notes after the results.", "values": {"anisotropy_constant_MJ_per_m3": null, "spin_magnetisation_T": 0.2, "orbital_moments_μB": {"spins along a": {"Ni": 0.022}}}, "structure": {"cell": {"a": 3.699}, "sites": [["Ni", "3c", 0, 0.5, 0.5], ["In", "1a", 0, 0, 0]], "relaxed_in": "r²SCAN", "starting_structure": "a calculated one from the Materials Project"}, "ground_state": {"method": "r²SCAN", "program": "dft", "energy_above_hull_meV_per_atom": 71, "magnetic_order": "ferromagnetic"}, "notes_on_the_results": {"notes": ["Spin–orbit coupling is added to the collinear state by second variation. In r²SCAN the spin moments within atomic spheres are Ni 0.35 μB.", "The crystal and its order are cubic, so to second order in the coupling no direction is favoured. The fourth-order constant that is left isn't calculated. In a metal it is usually some hundredths of a MJ/m³, but can be much more where an atom has a large orbital moment.", "The remaining notes are on the crystal's structure and ground state.", "Another structure of this formula, one from the Materials Project in space group P6_3/mmc, lies 20 meV per atom below the crystal."]}, "run_times": {"this_property": ["r²SCAN single point with force-theorem magnetic anisotropy (4 atoms, 686 k-points, spin-polarised): 28 s on 4 vCPUs (AMD EPYC)."]}}